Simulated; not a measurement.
{"formula": "Mg3Sb2", "space_group": "R-3c", "property": "refractive index and optical absorption", "method": {"name": "r²SCAN+rVV10 by independent particles, moved to HSE06's gap, without excitons, local fields, phonons or spin–orbit coupling", "program": "dft", "known_error": "In our tests on 54 crystals with direct gaps over 1.2 eV, it missed the refractive index measured below the gap by 3% on average, while Abbe numbers were about a quarter too high, and absorption near the edge was often only half the measured."}, "notes": ["If p, d or f levels of Sb form a band edge, spin–orbit coupling mixes them, which can brighten a weak or forbidden transition, though not one that parity forbids, and can shrink the spread between polarisations."], "caution": "Some of these results are doubtful; see the notes after them.", "values": {"refractive_index_at_long_wavelengths": 3.23, "electronic_permittivity": 10.4, "refractive_index_at_589_nm": 4.08, "refractive_index_at_589_nm_by_polarisation": {"across c": 4.01, "along c": 4.22}, "birefringence_at_long_wavelengths": 0.011, "birefringence_at_589_nm": 0.217, "abbe_number": null, "onset_of_direct_absorption_at_1_per_μm_eV": 1.98, "onset_above_band_gap_eV": 1.6, "onset_of_direct_absorption_at_10_per_μm_eV": 2.35, "direct_absorption_at_589_nm_per_μm": 3.0, "efficiency_of_an_ideal_solar_cell_0.5_μm_thick_by_direct_absorption_percent": 2.7}, "structure": {"cell": {"a": 7.346, "c": 17.445}, "sites": [["Mg", "18e", 0.2639, 0, 0.25], ["Sb", "12c", 0, 0, 0.1236]], "relaxed_in": "r²SCAN+rVV10", "starting_structure": "a calculated one from the Alexandria database"}, "ground_state": {"method": "r²SCAN+rVV10", "program": "dft", "energy_above_hull_meV_per_atom": 52, "magnetic_order": "none"}, "notes_on_the_results": {"notes": ["Every transition is moved up by 0.09 eV, which makes the least direct gap 0.38 eV, as in HSE06. That is also its band gap.", "The transition across r²SCAN+rVV10's least direct gap, at Γ, is forbidden or nearly so: its Kane energy 2|p|²/m is under 0.01 eV. The first transition at that point whose mean Kane energy is 1 eV or more lies 1.50 eV higher.", "Direct absorption that is under 1 per μm, but can still matter in a thick piece, begins at the least direct gap of 0.38 eV.", "Some polarisation reaches 1 per μm at 1.91 eV, and at 2.07 eV all of them do, a spread of 0.17 eV. By axis, it is first reached at 2.07 eV across c and 1.91 eV along c.", "Up to 7 eV, the mean ε₂, smoothed by 0.1 eV, has a peak of 33 at 3.5 eV.", "Light of 589 nm lies above the direct gap, so the index there is the real part of a complex one, which we haven't tested and which can change fast with the wavelength. The mean index rises by 0.5573 from 656 to 486 nm, for an Abbe number of 5.5, which doesn't count, since the crystal absorbs at or near those wavelengths.", "Sunlight (AM1.5G) offers 67.2 mA/cm² above the band gap of 0.38 eV, of which a film 500 nm thick on a mirror, with no reflection at its front, absorbs 25.6. With only the radiative loss of a perfect absorber with that gap, a film's efficiency would be 2.7%.", "Spin–orbit coupling, which is left out, narrows the least direct gap by 0.11 eV, and may move the onsets by as much.", "The onsets share the error of HSE06's gap. In our tests on 27 semiconductors to which it gave under 1 eV, HSE06 missed the measured gap by 0.2 eV on average.", "The remaining notes are on the crystal's structure and ground state.", "The crystal lies 52 meV per atom above another structure of this formula, one from the Materials Project in space group Ia-3.", "Another structure of this formula, a measured one (COD 1539534) in space group P-3m1, lies 45 meV per atom below the crystal.", "In r²SCAN+rVV10, a gap as narrow as this crystal's is often half the real one, or less."]}, "run_times": {"this_property": ["HSE06 single point (10 atoms, 4×4×4 k-mesh): 13 s on 16 vCPUs (AMD EPYC).", "HSE06 single point with band energies, 2 runs (10 atoms, 4×4×4 k-mesh, bands at 3 k-points): 22 to 25 s each on 16 vCPUs (AMD EPYC).", "r²SCAN+rVV10 single point with independent-particle optics (10 atoms, 5×5×5 k-mesh, 109 bands, k·p interpolation between the k-points): 72 s on 4 vCPUs (Intel Xeon).", "r²SCAN+rVV10 single point with independent-particle optics (10 atoms, 5×5×5 k-mesh, 1 k-point for the optics, 14 empty bands): 24 s on 4 vCPUs (Intel Xeon).", "Together these used 22 vCPU-minutes."]}}